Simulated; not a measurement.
{"formula": "Sc5Pd6Zn", "space_group": "Immm", "property": "relaxed structure and formation energy", "method": {"name": "r²SCAN", "program": "dft", "known_error": "On alloys and other crystals with few anions or none in our tests, it missed measured formation enthalpies by 0.05 eV per atom and volumes by 1.5% on average. Its competing phases and elements may have used any of our builds. Put on one zero, their energies agreed within 0.13 meV per atom in nine of ten, but about one magnetic run in fifty ended in another state."}, "notes": ["A learned potential took the relaxation's first steps, and DFT finished it. No distortion of lower symmetry was looked for, except any that an order of spins or orbitals brings, so the crystal may be unstable against one.", "The hull is built from a list of measured and predicted phases of these elements, in the same method. Most of those were relaxed by a learned potential and then loosely by DFT, which in a few left the potential's cell as it was.", "In our tests the cohesive energies of 22 transition metals missed by 0.4 eV per atom on average, and a compound carries its elements' errors in proportion.", "The states at the Fermi level are averaged over about 0.1 eV.", "A label such as Sc1 counts that element's sites, in the structure's order.", "The formation energy is relative to hcp Sc (ferromagnetic in r²SCAN, unlike the real metal; the moments lower that metal by about 40 meV per Sc atom), fcc Pd (ferromagnetic in r²SCAN, unlike the real metal; the moments lower that metal by about 10 meV per Pd atom) and hcp Zn.", "Our list of phases has no other structure of this formula, so none was compared."], "structure": {"cell": {"a": 4.6, "b": 6.524, "c": 13.752}, "sites": [["Sc", "2a", 0, 0, 0], ["Sc", "4i", 0, 0, 0.342], ["Sc", "4j", 0.5, 0, 0.1695], ["Pd", "4h", 0, 0.259, 0.5], ["Pd", "8l", 0, 0.2489, 0.1669], ["Zn", "2d", 0.5, 0, 0.5]], "relaxed_in": "r²SCAN", "before_relaxation": {"source": "a calculated one from the Alexandria database", "space_group": "Immm", "cell": {"a": 4.622, "b": 6.581, "c": 13.836}, "sites": [["Sc", "2a", 0, 0, 0], ["Sc", "4i", 0, 0, 0.3418], ["Sc", "4j", 0.5, 0, 0.1692], ["Pd", "4h", 0, 0.2601, 0.5], ["Pd", "8l", 0, 0.2482, 0.1678], ["Zn", "2d", 0.5, 0, 0.5]]}}, "values": {"formation_energy_eV_per_atom": -0.852, "energy_above_hull_meV_per_atom": 23, "cohesive_energy_eV_per_atom": 4.7, "band_gap_eV": 0.0, "states_at_fermi_level_per_eV_per_atom": 0.52, "unenhanced_sommerfeld_coefficient_mJ_per_K2_per_mol_of_atoms": 1.24, "density_g_per_cm3": 7.47, "volume_Å3_per_atom": 17.2, "magnetic_order": "none", "dimensions_of_bonding": 3, "is_polar": false, "nearest_neighbours_Å": {"Sc–Pd": 2.75, "Pd–Zn": 2.82}, "neighbours": {"Sc1": "8 Pd (4 at 2.79 and 4 at 2.81 Å), 2 Zn at 3.26 Å and 4 Sc at 3.27 Å", "Sc2": "8 Pd (2 at 2.75, 4 at 2.83 and 2 at 2.90 Å), 2 Zn at 3.16 Å and 4 Sc (2 at 3.27 and 2 at 3.30 Å)", "Sc3": "8 Pd (2 at 2.78, 2 at 2.81 and 4 at 2.82 Å) and 6 Sc (4 at 3.27 and 2 at 3.30 Å)", "Pd1": "6 Sc (2 at 2.75, 2 at 2.79 and 2 at 2.81 Å), 2 Zn at 2.85 Å and 5 Pd (1 at 3.14 and 4 at 3.25 Å)", "Pd2": "7 Sc at 2.78 to 2.90 Å, 1 Zn at 2.82 Å and 6 Pd (2 at 3.24, 3 at 3.25 and 1 at 3.28 Å)", "Zn": "8 Pd (4 at 2.82 and 4 at 2.85 Å) and 6 Sc (4 at 3.16 and 2 at 3.26 Å)"}, "lowest_mixture_of_other_formulas": [{"formula": "ScPd", "space_group": "Pm-3m", "share_of_atoms": 0.667, "formation_energy_eV_per_atom": -0.908, "structure_is_from": "the Materials Project"}, {"formula": "ScPd2Zn", "space_group": "I4/mmm", "share_of_atoms": 0.333, "formation_energy_eV_per_atom": -0.81, "structure_is_from": "OQMD"}], "energy_above_that_mixture_meV_per_atom": 23}, "notes_on_the_results": {"notes": ["No lower state came from starting with parallel or opposed spins."]}, "run_times": {"relaxation_and_ground_state": ["The learned potential PET-MAD, first guess at the structure, which DFT may not use (12 atoms): 17 s on 4 vCPUs (AMD EPYC).", "r²SCAN single point, 9 runs (12 atoms): from 12 s (160 k-points, light settings) to 24 s (160 k-points, spin-polarised, light settings) on 4 vCPUs (AMD EPYC), summing to 2.7 min.", "r²SCAN single point, 2 runs: 12 s (12 atoms, 480 k-points) and 17 s (24 atoms, 80 k-points, spin-polarised, light settings) on 16 vCPUs (AMD EPYC).", "r²SCAN relaxation, 2 runs (12 atoms): 16 s (480 k-points, 4 steps) and 19 s (192 k-points, 5 steps) on 16 vCPUs (AMD EPYC).", "r²SCAN single point with band energies (12 atoms, 240 k-points, bands at 193 k-points): 19 s on 16 vCPUs (AMD EPYC).", "Together these used 34 vCPU-minutes."]}}